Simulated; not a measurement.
{"formula": "La2ZrO5", "space_group": "Pnma", "property": "lattice thermal conductivity", "of": {"temperature_K": 300}, "method": {"name": "the phonons' Boltzmann equation with three-phonon, four-phonon and isotope scattering, and wave-like tunnelling between branches, on forces from r²SCAN", "program": "The DFT code, phono3py 4.13 and FourPhonon 1.3, with our own scripts for the force constants", "known_error": "In our test of r²SCAN near 300 K on 7 crystals with such strongly damped phonons, it was typically a factor of 1.4 from the measured value, and mostly too low."}, "notes": ["The crystal is taken as perfectly ordered, and any mixing of its elements on one kind of site, as in a solid solution, would usually lower the conductivity, and greatly if their masses differ widely.", "The conductivity is a mean over directions, for the perfect lattice as it is at 0 K, whether or not that survives to this temperature.", "The force constants were fitted to the forces in 46 randomly displaced supercells, with Born charges found by perturbation theory with r²SCAN.", "The strongest bonds set the cubic forces' share, which says little of a loosely held atom.", "The carriers' medians are weighted by the heat that each mode carries, and that of the free path needn't be the product of the other two. These medians follow whichever modes still carry the heat, so more scattering can raise them.", "Branches are counted from the lowest at each wavevector.", "The phonons' mesh has 165 wavevectors, and a listed mode's share of the heat is that of all its equivalent wavevectors together. The modes nearest Γ also stand for the longer waves that the mesh misses, so their shares, and those of the lowest frequencies, depend on the mesh. The four-phonon rates are sampled at random, so the lifetime and share of a mode that is scattered mostly that way can be far off.", "Tunnelling between branches is in the conductivity, and is left out of the shares of the heat and of the medians.", "The grains' walls are taken to scatter every phonon.", "An element's sites are numbered in the order in which the structure lists them.", "Wavevectors q are in the reciprocal axes of the conventional cell.", "The remaining notes are on the crystal's structure and ground state.", "The gap in r²SCAN is typically 20 to 30% too narrow, by our tests."], "caution": "Some of these results are doubtful; see the notes after them.", "values": {"conductivity_W_per_m_K": 1.9, "conductivity_by_axis_W_per_m_K": null, "isotopically_pure_conductivity_W_per_m_K": 1.9, "conductivity_in_100_nm_grains_W_per_m_K": 1.5, "frequency_below_which_heat_is_carried_in_100_nm_grains_cm-1": {"50%": 75, "90%": 454}, "percent_of_heat_by_the_lowest_three_branches_in_100_nm_grains": 35, "lattice_thermal_diffusivity_mm2_per_s": 0.85, "isochoric_heat_capacity_MJ_per_m3_K": 2.19, "heat_carriers": {"median_free_path_nm": 15, "median_speed_km_per_s": 2.9, "median_lifetime_ps": 5.1, "percent_of_heat_capacity_that_carries_half_the_heat": 0.44}, "frequency_below_which_heat_is_carried_cm-1": {"50%": 48, "90%": 348}, "percent_of_heat_by_frequency_cm-1": {"0 to 100": 70, "100 to 200": 14, "200 to 300": 3, "300 to 400": 5, "400 to 500": 2, "500 to 600": 4, "over 600": 2}, "percent_of_heat_by_branch": {"1": 20, "2": 25, "3": 6, "4": 2, "5": 3, "6": 1, "7 to 96": 43}, "modes_that_carry_the_most_heat": [{"branch": 1, "at": "q = (1/5, 0, 0)", "equivalent_wavevectors": 2, "frequency_cm-1": 27, "speed_km_per_s": 3.0, "lifetime_ps": 81, "percent_of_heat": 12.2}, {"branch": 2, "at": "q = (1/5, 0, 1/3)", "equivalent_wavevectors": 4, "frequency_cm-1": 35, "speed_km_per_s": 2.9, "lifetime_ps": 24, "percent_of_heat": 5.1}, {"branch": 2, "at": "q = (0, 1/11, 1/3)", "equivalent_wavevectors": 4, "frequency_cm-1": 31, "speed_km_per_s": 2.9, "lifetime_ps": 24, "percent_of_heat": 4.7}, {"branch": 2, "at": "q = (0, 0, 1/3)", "equivalent_wavevectors": 2, "frequency_cm-1": 24, "speed_km_per_s": 3.5, "lifetime_ps": 31, "percent_of_heat": 4.5}, {"branch": 2, "at": "q = (0, 1/11, 0)", "equivalent_wavevectors": 2, "frequency_cm-1": 28, "speed_km_per_s": 3.6, "lifetime_ps": 25, "percent_of_heat": 4.5}, {"branch": 1, "at": "q = (0, 0, 1/3)", "equivalent_wavevectors": 2, "frequency_cm-1": 21, "speed_km_per_s": 3.0, "lifetime_ps": 25, "percent_of_heat": 2.9}, {"branch": 7, "at": "q = (1/5, 1/11, 0)", "equivalent_wavevectors": 4, "frequency_cm-1": 68, "speed_km_per_s": 4.3, "lifetime_ps": 5.1, "percent_of_heat": 2.4}, {"branch": 2, "at": "q = (1/5, 1/11, 0)", "equivalent_wavevectors": 4, "frequency_cm-1": 39, "speed_km_per_s": 3.0, "lifetime_ps": 9.6, "percent_of_heat": 2.2}], "heat_capacity_weighted_anharmonic_linewidth_percent_of_frequency": 6.9, "cubic_forces_at_classical_thermal_displacements_percent_of_harmonic": 15, "four_phonon_percent_of_heat_carrying_phonons_scattering": 15, "tunnelling_percent_of_conductivity": 29}, "structure": {"cell": {"a": 7.765, "b": 3.907, "c": 16.525}, "sites": [["La", "4c", 0.1159, 0.25, 0.0832], ["La", "4c", 0.1322, 0.25, 0.7433], ["Zr", "4c", 0.1236, 0.25, 0.4289], ["O", "4c", 0.2882, 0.25, 0.3323], ["O", "4c", 0.3516, 0.25, 0.4986], ["O", "4c", 0.3922, 0.25, 0.6738], ["O", "4c", 0.4059, 0.25, 0.9671], ["O", "4c", 0.413, 0.25, 0.1518]], "relaxed_in": "r²SCAN", "starting_structure": "a calculated one from the Alexandria database"}, "ground_state": {"method": "r²SCAN", "program": "dft", "energy_above_hull_meV_per_atom": 20, "magnetic_order": "none"}, "notes_on_the_results": {"notes": ["The values by direction aren't settled, since the mesh of phonons is too coarse for them.", "The conductivity would be 22% higher without four-phonon scattering, and unchanged in the relaxation-time approximation.", "Our own correction for the longest sound waves, which phono3py's mesh samples poorly, gives 14% of the conductivity.", "Tunnelling isn't calculated again for the mean values without four-phonon scattering, with one isotope of each element and in grains, but is held at 0.53 W/(m K).", "By the fitted force constants, the lowest optical mode at Γ is 57 cm⁻¹, moving the atoms mostly along a, with 88% of its kinetic energy on La (65% on La1 and 24% on La2); and the lowest mode of the waves that double the cell, at q = (0, 0, 1/2), is 31 cm⁻¹, moving the atoms mostly along a, with 64% of its kinetic energy on La (32% on La1 and 32% on La2), 20% on Zr and 17% on O. Under 40 cm⁻¹ the fit can be off by tens of cm⁻¹, and can hide a weak instability.", "At 300 K its phonons are strongly damped. Heat then also shifts their frequencies, which is left out, and can change the value by a third or more.", "A separate calculation of its harmonic spectrum, by frozen waves, found no imaginary mode at its own wavevectors."]}, "run_times": {"this_property": ["Drawing of randomly displaced supercells: 2 s on 4 vCPUs (AMD EPYC).", "r²SCAN single point, 50 runs: from 17 s (96 atoms, 4 k-points) to 46 s (160 atoms, 3 k-points) on 16 vCPUs (AMD EPYC), summing to 22 min.", "r²SCAN DFPT permittivity and Born charges with their ground state (32 atoms, 16 k-points, further k-points of its own for the field's response): 36 s on 16 vCPUs (AMD EPYC).", "phono3py and FourPhonon, phonon Boltzmann transport with three-phonon scattering and randomly sampled four-phonon processes, after a fit of force constants to given forces (32 atoms, 165 three-phonon q-points): 7.7 min on 16 vCPUs (AMD EPYC).", "Together these used 8.2 vCPU-hours."]}}